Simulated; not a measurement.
{"formula": "Fe3Pd", "space_group": "P4/mmm", "property": "plasma frequency and Fermi velocity", "method": {"name": "r²SCAN", "program": "The DFT code and BoltzTraP2 26.3.1", "known_error": "In our tests on 28 metals, its plasma frequencies missed the measured ones by 13% in the median and were mostly too high, most of all in the magnets Fe and FeSn, at 1.7 and 2.6 times the measured."}, "notes": ["BoltzTraP2 interpolated the bands from 1584 irreducible k-points. The sums over the Fermi surface are at 300 K, without spin–orbit coupling. The plasma frequency is Drude's, unscreened. All electrons are taken to have one mean free path λ, which isn't calculated. Correlations that make electrons heavier are left out.", "These are the figures of the magnetic order that is given, and can change much with that order.", "The remaining notes are on the crystal's structure and ground state.", "r²SCAN puts the magnetic metals Cr, Fe and Co too low in energy beside many of their compounds, so one that has been made can seem unstable, most of all where that element is among its competing phases.", "r²SCAN can give a metal moments that are too large, or that the real one lacks, and can choose the wrong order."], "caution": "The crystal's structure or ground state is in some doubt; see the notes after the results.", "values": {"plasma_frequency_eV": 5.88, "rms_fermi_velocity_1e5_m_per_s": 4.76, "resistivity_times_mean_free_path_1e-16_ohm_m2": 9.48, "lowest_plasma_frequency_eV": 5.78, "highest_plasma_frequency_eV": 6.08, "resistivity_times_mean_free_path_along_best_axis_1e-16_ohm_m2": 8.97, "resistivity_times_mean_free_path_along_worst_axis_1e-16_ohm_m2": 10.7, "spin_polarisation_of_current_percent": 67}, "structure": {"cell": {"a": 2.921, "c": 6.006}, "sites": [["Fe", "1a", 0, 0, 0], ["Fe", "2h", 0.5, 0.5, 0.2288], ["Pd", "1b", 0, 0, 0.5]], "relaxed_in": "r²SCAN", "starting_structure": "a calculated one from the Alexandria database"}, "ground_state": {"method": "r²SCAN", "program": "dft", "energy_above_hull_meV_per_atom": 22, "magnetic_order": "ferromagnetic"}, "notes_on_the_results": {"notes": ["The plasma frequency is 5.78 eV in the ab plane and 6.08 along c, with a root mean square of 5.88.", "The resistivity times λ is 8.97 × 10⁻¹⁶ Ω m² in the ab plane and 10.7 along c, with a harmonic mean of 9.48.", "The mean plasma frequency is 5.38 eV for the majority spin and 2.38 eV for the minority spin, which add in squares. In these sums the two spins have 0.13 and 0.62 states per eV and atom, with root-mean-square velocities of 10.5 and 2.12 × 10⁵ m/s. With one relaxation time, the current's spin polarisation is 67%, in favour of the majority spin.", "The remaining notes are on the crystal's structure and ground state.", "The crystal's relaxation moved far from the starting structure.", "The crystal's relaxation began in space group Cmmm with 4 atoms in the primitive cell, and ended within 0.03 Å of the higher symmetry of space group P4/mmm.", "The crystal lies 22 meV per atom above another structure of this formula, one from our own calculations in space group P4/nmm."]}, "run_times": {"this_property": ["r²SCAN single point with band energies, 6 runs (4 atoms, 4,096 k-points, spin-polarised): from 17 s (bands at 792 k-points) to 23 s (bands at 604 k-points) on 16 vCPUs (AMD EPYC), summing to 1.9 min.", "BoltzTraP2, band interpolation and Boltzmann transport, 3 runs (4 atoms, 11 bands): from 22 s (252 irreducible k-points) to 29 s (1,584 irreducible k-points) on 4 vCPUs (Intel Xeon), summing to 73 s.", "Together these used 36 vCPU-minutes."]}}